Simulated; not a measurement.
{"formula": "TaNbPtAu", "space_group": "P4mm", "property": "Mössbauer parameters", "of": {"nucleus": "197Au"}, "method": {"name": "r²SCAN", "program": "dft", "known_error": "Those of linear gold(I) were 11 to 38% too small, and those of square-planar gold(III) up to 1.9 mm/s off, most of all where the measured one is near zero."}, "notes": ["Spin–orbit coupling is left out, which can move the gradients at and beside Ta, Pt and Au. In our tests it moved some heavy elements' by next to nothing, and Bi's in Bi₂Se₃ by over half.", "The line was fitted to shifts from −1.47 to +2.45 mm/s, so one outside that range may be further off."], "structure": {"cell": {"a": 3.375, "c": 6.035}, "sites": [["Ta", "1a", 0, 0, 0], ["Nb", "1b", 0.5, 0.5, 0.2867], ["Pt", "1b", 0.5, 0.5, 0.7866], ["Au", "1a", 0, 0, 0.523]], "relaxed_in": "r²SCAN", "starting_structure": "a calculated one from the Alexandria database"}, "values": {"sites": {"Au": {"isomer_shift_mm_per_s": null, "quadrupole_splitting_mm_per_s": -0.7, "Vzz_1e21_V_per_m2": -6.64, "asymmetry": 0, "Vzz_axis": "along c (towards a neighbouring Ta)"}}}, "ground_state": {"method": "r²SCAN", "program": "dft", "energy_above_hull_meV_per_atom": 73, "magnetic_order": "none"}, "notes_on_the_results": {"notes": ["The parameters are for atoms at rest. Velocities are for the γ ray of 77.3 keV. The splitting has the sign of eQVzz, for the ground level's tabulated quadrupole moment Q of +547 mb (Stone, IAEA, INDC(NDS)-0833, 2021).", "At Au the isomer shift comes out as +4.39 mm/s.", "By Löwdin's projections in the DFT code, Au's d orbitals hold 9.49 electrons, and dxy + dx²−y² − (dxz + dyz)/2 − dz² is +0.04, with z along the axis of Vzz. These counts move charge from anions to cations, so they compare only between sites with like neighbours, and to about 0.03 electron. A positive imbalance makes Vzz more positive, but uneven p orbitals, which aren't counted, often outweigh it.", "The isomer shift is against a source in Pt, from the density at the nucleus by a straight line that is fitted to the measured shifts of 12 sites. It misses those by nearly a fifth of their range, so the shift isn't given as a value."]}, "run_times": {"this_property": ["r²SCAN single point with electric field gradients (4 atoms, 14,872 k-points): 4.7 min on 4 vCPUs (Intel Xeon).", "r²SCAN single point with electric field gradients on a coarser k-mesh as a check (4 atoms, 5,776 k-points): 50 s on 4 vCPUs (Intel Xeon).", "r²SCAN single point (4 atoms, 3,072 k-points): 46 s on 4 vCPUs (Intel Xeon).", "Together these used 25 vCPU-minutes."]}}